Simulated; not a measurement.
{"formula": "Cu2MgGeTe4", "space_group": "I-42m", "property": "surface energy and band edges", "of": {"face": "(0 0 1)", "termination": "half a plane of Cu, with 2 Te at 1.35 Å beneath it as cut"}, "method": {"name": "r²SCAN+rVV10 on a slab, with HSE06 for the band edges that are marked so", "program": "dft", "known_error": "In our tests on ten faces, ionisation energies were on average 0.4 eV off in HSE06 and 0.8 in r²SCAN, and up to 1.1 and 1.7 too low (MgO), and seven faces' affinities 0.3 and 0.4 eV off on average, and up to 0.9 and 1.2; the surface energy is untested."}, "notes": ["The cut leaves half of one plane on each side, and a face that ends in a whole plane can have very different values.", "The cut breaks 10.6 Cu–Te (2.56 Å) bonds per nm², for the two new faces together.", "The slab is bare and stoichiometric. A learned potential (PET-OMat) chose its cut and starting positions, from which r²SCAN+rVV10 relaxed it, with its middle held. A reconstruction may have been missed.", "The remaining notes are on the crystal's structure and ground state.", "The ground state's two gaps alone don't show whether spin–orbit coupling has inverted the bands.", "r²SCAN+rVV10 puts Cu's and Ag's filled d levels too high, so such a compound's gap is typically 0.6 to 1.1 eV too narrow, and can close.", "With spin–orbit coupling a gap in r²SCAN+rVV10 is usually too narrow, unless the bands are inverted, so it needn't be nearer the real one than the gap without."], "caution": "Some of these results are doubtful; see the notes after them.", "values": {"surface_energy_J_per_m2": 0.45, "ionisation_energy_eV": 4.73, "electron_affinity_eV": 4.37, "ionisation_energy_hse06_eV": 5.03, "electron_affinity_hse06_eV": 4.15, "gap_at_face_eV": 0.36, "tensile_surface_stress_averaged_over_directions_N_per_m": 0.1, "outer_atoms_move_out_from_slab_middle_A": {"Cu": -1.25}}, "structure": {"cell": {"a": 6.142, "c": 11.887}, "sites": [["Cu", "4d", 0, 0.5, 0.25], ["Mg", "2a", 0, 0, 0], ["Ge", "2b", 0, 0, 0.5], ["Te", "8i", 0.2379, 0.2379, 0.3636]], "relaxed_in": "r²SCAN+rVV10", "starting_structure": "a calculated one from the Alexandria database", "slab": {"atoms": 32, "thickness_A": 23.8, "surface_cell": {"a": 6.14, "b": 6.14, "gamma": 90.0}}}, "ground_state": {"method": "r²SCAN+rVV10", "program": "dft", "energy_above_hull_meV_per_atom": 31, "magnetic_order": "none"}, "notes_on_the_results": {"notes": ["Those differ slightly, which adds to the error of any difference between the runs, and can by itself fail a check.", "Relaxing moves Cu atoms by up to 1.2 Å, so the values are of a face that has rearranged, and may no longer end as it was cut.", "The values leave out spin–orbit coupling, which takes the crystal's gap from 0.36 to 0.21 eV, and can move both band edges. If it inverts the bands, the real face may have states that cross the gap."]}, "run_times": {"this_property": ["The learned potential PET-OMat, first guess at the structure, which DFT may not use (8 atoms): 12 s on 4 vCPUs (Intel Xeon).", "The learned potential PET-OMat, screening and relaxations of candidate slabs, 4 runs (at most 128 atoms): from 53 s (1 face) to 5.5 min (13 faces) on 16 vCPUs (AMD EPYC), summing to 8.9 min.", "r²SCAN+rVV10 relaxation in a fixed cell, 4 runs (cell with vacuum): from 58 s (24 atoms, 9 k-points, 6 steps) to 8.7 min (24 atoms, 16 k-points, 5 steps) on 4 vCPUs, summing to 15 min.", "r²SCAN+rVV10 relaxation in a fixed cell (48 atoms, 6 k-points, cell with vacuum, 7 steps): 55 s on 16 vCPUs (AMD EPYC).", "r²SCAN+rVV10 single point, 10 runs: from 20 s (24 atoms, 9 k-points, cell with vacuum) to 13 min (48 atoms, 12 k-points, cell with vacuum) on 4 vCPUs, summing to 28 min.", "r²SCAN+rVV10 single point, 2 runs (40 atoms, cell with vacuum): 4 s (16 k-points) and 6 s (56 k-points) on one H100 GPU.", "r²SCAN+rVV10 single point with band energies, 3 runs (cell with vacuum): from 38 s (32 atoms, 25 k-points, bands at 16 k-points) to 3.2 min (64 atoms, 15 k-points, bands at 14 k-points) on 16 vCPUs (AMD EPYC), summing to 7.0 min.", "HSE06 single point with band energies (8 atoms, 75 k-points, bands at 2 k-points): 26 s on 16 vCPUs (AMD EPYC).", "HSE06 single point, 2 runs: 25 s (8 atoms, 75 k-points) and 8.0 min (24 atoms, 9 k-points, cell with vacuum) on 16 vCPUs (AMD EPYC).", "r²SCAN+rVV10 single point with band energies (8 atoms, 75 k-points, bands at 1 k-point): 10 s on 4 vCPUs (Intel Xeon 6975P-C).", "r²SCAN+rVV10 single point, 11 runs: from 27 s (48 atoms, 6 k-points, cell with vacuum) to 4.3 min (64 atoms, 40 k-points, cell with vacuum) on 16 vCPUs (AMD EPYC), summing to 16 min.", "r²SCAN+rVV10 single point, 3 runs: from 16 s (8 atoms, 128 k-points) to 52 s (16 atoms, 105 k-points) on 4 vCPUs (AMD EPYC), summing to 95 s.", "r²SCAN+rVV10 relaxation in a fixed cell, 4 runs (cell with vacuum, 6 steps): from 69 s (48 atoms, 8 k-points) to 2.2 min (64 atoms, 8 k-points) on 16 vCPUs (AMD EPYC), summing to 6.7 min.", "HSE06 single point, 3 runs (cell with vacuum): from 90 s (24 atoms, 9 k-points) to 12 min (48 atoms, 6 k-points) on 16 vCPUs, summing to 20 min.", "Together these used 21 vCPU-hours and 11 s of an H100.", "These runs were for 5 cuts of its faces together."]}}